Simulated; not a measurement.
{"formula": "La5AgPb3", "space_group": "P6_3/mcm", "property": "Raman spectrum", "method": {"name": "harmonic modes at Γ, from force constants by displacements in r²SCAN", "program": "The DFT code, with our own scripts for the modes and their symmetries", "known_error": "In our tests on 8 metals, half of 23 measured Raman lines were met within 2.1%, but three were 13 to 15% off; none of those crystals had an imaginary mode at Γ."}, "notes": ["The lines' areas aren't calculated.", "Scattering by magnons is left out.", "The k-points can move a metal's low modes far: in our tests a denser mesh raised one by half in one metal, and made a large imaginary one real in another.", "The vibrations are calculated without spin–orbit coupling, which can shift them with such heavy atoms.", "The remaining notes are on the crystal's structure and ground state.", "r²SCAN can give a metal moments that are too large, or that the real one lacks, and can choose the wrong order."], "caution": "Some of these results are doubtful; see the notes after them.", "structure": {"cell": {"a": 9.856, "c": 6.973}, "sites": [["La", "4d", "1/3", "2/3", 0], ["La", "6g", 0.2739, 0, 0.25], ["Ag", "2b", 0, 0, 0], ["Pb", "6g", 0.6232, 0, 0.25]], "relaxed_in": "r²SCAN", "starting_structure": "a calculated one from the Materials Project"}, "values": {"lines_allowed_by_symmetry": 10, "strongest_line_cm-1": null, "strongest_line_percent_of_area": null, "strongest_line_efficiency_1e-9_per_cm_per_sr": null, "total_efficiency_1e-9_per_cm_per_sr": null, "lines": [{"frequency_cm-1": 44, "symmetry": "E1g", "kinetic_energy_and_motion": "Pb 55%, La 45%"}, {"frequency_cm-1": 49, "symmetry": "E2g", "kinetic_energy_and_motion": "La 54%, Pb 46%"}, {"frequency_cm-1": 57, "symmetry": "E1g", "kinetic_energy_and_motion": "La 87%"}, {"frequency_cm-1": 59, "symmetry": "E2g", "kinetic_energy_and_motion": "La 61%, Pb 39%"}, {"frequency_cm-1": 67, "symmetry": "A1g", "kinetic_energy_and_motion": "Pb 82%, La 18%"}, {"frequency_cm-1": 81, "symmetry": "E2g", "kinetic_energy_and_motion": "Pb 81%, La 19%"}, {"frequency_cm-1": 86, "symmetry": "E1g", "kinetic_energy_and_motion": "La 68%, Pb 32%"}, {"frequency_cm-1": 100, "symmetry": "E2g", "kinetic_energy_and_motion": "La 84%, Pb 16%"}, {"frequency_cm-1": 108, "symmetry": "A1g", "kinetic_energy_and_motion": "La 82%, Pb 18%"}, {"frequency_cm-1": 115, "symmetry": "E2g", "kinetic_energy_and_motion": "La 82%, Pb 18%"}], "optical_modes_by_where_symmetry_allows_them": {"Raman": "2A1g + 3E1g + 5E2g", "infrared": "3A2u + 5E1u", "neither Raman nor infrared": "3A2g + B1g + 4B1u + 2B2g + 2B2u + 4E2u"}}, "ground_state": {"method": "r²SCAN", "program": "dft", "energy_above_hull_meV_per_atom": 19, "magnetic_order": "ferromagnetic"}, "notes_on_the_results": {"notes": ["In r²SCAN the crystal has no gap, so any laser would be in resonance.", "An imaginary frequency means that in r²SCAN the crystal would distort along that vibration. Moving the atoms along the vibration at 30i cm⁻¹ would lower the space group to P-62m.", "An imaginary mode, B1u at 30i cm⁻¹, isn't Raman-active, and so isn't among the lines.", "Its harmonic spectrum, by frozen waves, has a mode of 30i cm⁻¹ at Γ, so the crystal may distort at 0 K, and all of this is for the undistorted structure. r²SCAN can invent an imaginary mode in a magnetic metal: in our test it gave a stable ferromagnet (hcp Co) a large one, in two programs."]}, "run_times": {"this_property": ["r²SCAN finite-difference Γ-point phonons with their ground state (18 atoms, 175 k-points, spin-polarised): 22 min on 16 vCPUs (Intel Xeon)."]}}